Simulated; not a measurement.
{"material": "amorphous Be₀.₉P₀.₁O₁.₁₅ on 4H-SiC", "family": "amorphous insulators on GaN and silicon carbide", "design": {"channel": "4H-SiC", "host": "Be", "guest": "P", "share": 0.1, "nitrogen": 0}, "what": "one cell of amorphous Be₀.₉P₀.₁O₁.₁₅", "formula": "Be59O74P6", "method": "Quenched from the melt with the learned potential PET-MAD, which also gave the vibrations, and relaxed with its cell in r²SCAN (our DFT code). The gap with vibrations is from one snapshot, so its difference from the gap at rest is noisy. A gap is at Γ. It passes over one filled level for every 20 anions, and up to as many empty ones that are spread over fewer than ten atoms. The optical permittivity is from r²SCAN in VASP.", "check_against_measurements": {"summary": "Barriers for holes were compared with 18 photoemission values from three groups, mostly of simple oxides on GaN. A change of insulator within one group's values was 0.63 eV off, against 1.03 eV for predicting no change, but among the metal oxides alone it was hardly better than predicting no change. Barriers for electrons failed the same check (1.6 eV off, no better than no change), and oxynitrides, the interface's own dipole and the other properties are unchecked.", "properties": {"barrier for holes": {"bar": "missed, with an error in a change of 0.63 eV, where 0.5 was allowed and predicting no change gives 1.03", "least_change_taken_as_resolved": "0.65 eV"}}, "failed": {"barrier for electrons": "an error in a change of 1.63 eV, against a bar of 0.50 and 1.60 for predicting no change"}}, "known_limit": "Against 12 measured cases on GaN and SiC, ten of this method's conduction edges were within about 0.8 eV, as often high as low. MgO's was about 3 eV too low, and that of an oxide of Al and Ti 1.5 eV too high. So a change in the barrier for electrons between insulators was no better than predicting none.", "caveats": ["By our own rule, a cell is partly crystallised if its cations' strongest Bragg peak is over half a perfect crystal's. Glassy ones have 0.15 to 0.4 of it, and some lie between.", "The hybrid's gaps of these glasses can miss those of real films by about 2 eV either way. Silica's is 9.9 eV against a measured 8.9 (Afanas'ev and Stesmans, 2000), and MgO's barriers on GaN are 2.3 eV for holes and 0.1 for electrons, against a measured 1.2 and 2.8 (Supardan and colleagues, 2019)."], "quench_ps": 15.0, "partly_crystallised": false, "density_g_cm3": 2.298, "optical_permittivity_zz": 2.465, "gap_ev": {"r2scan": 5.689, "hse06": 6.837, "dielectric_dependent_pbe0": 9.146, "dielectric_dependent_pbe0_with_vibrations": 8.737}, "cations": {"Be": {"anions_around": 3.441, "median_bond_angstrom": 1.586}, "P": {"anions_around": 4.0, "median_bond_angstrom": 1.534}}, "largest_force_left_ev_angstrom": 0.015, "structure_from_learned_potential": {"lattice_angstrom": [[11.144, 0.0, 0.0], [0.0, 11.144, 0.0], [0.0, 0.0, 11.144]], "sites_fractional": [["O", 0.8149, 0.6802, 0.2685], ["Be", 0.3418, 0.8076, 0.3486], ["O", 0.3183, 0.1862, 0.0283], ["O", 0.4037, 0.7849, 0.7517], ["O", 0.0673, 0.8546, 0.6537], ["Be", 0.5768, 0.4569, 0.3023], ["Be", 0.3425, 0.0979, 0.6442], ["Be", 0.055, 0.3078, 0.1366], ["Be", 0.3865, 0.5264, 0.1786], ["O", 0.0366, 0.5357, 0.8714], ["O", 0.3423, 0.4328, 0.073], ["P", 0.983, 0.7593, 0.6108], ["O", 0.8383, 0.0849, 0.0155], ["Be", 0.1826, 0.1813, 0.997], ["O", 0.6694, 0.0766, 0.1913], ["O", 0.433, 0.6856, 0.3654], ["O", 0.8086, 0.5904, 0.8463], ["O", 0.258, 0.9864, 0.6392], ["Be", 0.7465, 0.7993, 0.2729], ["O", 0.0285, 0.4286, 0.4739], ["Be", 0.9744, 0.4199, 0.325], ["Be", 0.7797, 0.215, 0.499], ["Be", 0.2668, 0.748, 0.988], ["Be", 0.1236, 0.9827, 0.6616], ["O", 0.375, 0.1905, 0.3363], ["O", 0.4438, 0.598, 0.6356], ["Be", 0.6549, 0.7981, 0.5936], ["O", 0.761, 0.2775, 0.1483], ["O", 0.8926, 0.438, 0.6864], ["Be", 0.9361, 0.5544, 0.7767], ["Be", 0.7731, 0.5619, 0.3622], ["Be", 0.7736, 0.4214, 0.158], ["O", 0.6553, 0.9265, 0.6494], ["O", 0.3591, 0.9238, 0.4213], ["O", 0.6488, 0.4561, 0.6163], ["Be", 0.1749, 0.4253, 0.4962], ["O", 0.6319, 0.5615, 0.378], ["O", 0.0453, 0.0935, 0.6756], ["Be", 0.5802, 0.1037, 0.5394], ["O", 0.9138, 0.2205, 0.8239], ["O", 0.7378, 0.0605, 0.8048], ["P", 0.3485, 0.6883, 0.6763], ["O", 0.8313, 0.4373, 0.2911], ["Be", 0.0009, 0.516, 0.0089], ["Be", 0.2994, 0.4886, 0.952], ["O", 0.2482, 0.5796, 0.204], ["Be", 0.3883, 0.3023, 0.0592], ["O", 0.4816, 0.6248, 0.1369], ["O", 0.5124, 0.2506, 0.0869], ["Be", 0.1957, 0.6858, 0.4771], ["Be", 0.0415, 0.1746, 0.7891], ["O", 0.6321, 0.4515, 0.1675], ["O", 0.0846, 0.7614, 0.9025], ["O", 0.0568, 0.671, 0.5284], ["O", 0.9699, 0.8872, 0.0542], ["O", 0.2001, 0.7453, 0.3454], ["Be", 0.5861, 0.9705, 0.1739], ["O", 0.986, 0.6625, 0.0856], ["Be", 0.5796, 0.5484, 0.0871], ["O", 0.2407, 0.6203, 0.7333], ["Be", 0.9636, 0.1195, 0.568], ["O", 0.1584, 0.127, 0.3153], ["Be", 0.2408, 0.7314, 0.2072], ["O", 0.2245, 0.2922, 0.4571], ["Be", 0.832, 0.123, 0.8842], ["Be", 0.4849, 0.7353, 0.2221], ["P", 0.2414, 0.2326, 0.3329], ["Be", 0.9275, 0.0162, 0.0947], ["O", 0.2899, 0.4059, 0.8448], ["O", 0.5605, 0.931, 0.8568], ["Be", 0.7736, 0.7091, 0.7673], ["O", 0.9003, 0.2441, 0.5597], ["O", 0.2356, 0.5484, 0.4347], ["O", 0.2272, 0.4144, 0.6229], ["Be", 0.6486, 0.1486, 0.3167], ["Be", 0.5655, 0.6766, 0.4115], ["O", 0.6717, 0.6824, 0.6709], ["O", 0.4495, 0.0802, 0.5631], ["Be", 0.3875, 0.8958, 0.0946], ["Be", 0.2604, 0.2703, 0.8041], ["O", 0.1707, 0.7893, 0.097], ["Be", 0.586, 0.5755, 0.6463], ["O", 0.0232, 0.5688, 0.3103], ["Be", 0.4587, 0.3095, 0.3771], ["O", 0.8383, 0.4838, 0.0373], ["Be", 0.9784, 0.5648, 0.4597], ["P", 0.68, 0.9387, 0.7869], ["Be", 0.1654, 0.596, 0.3165], ["Be", 0.9367, 0.6407, 0.2229], ["Be", 0.7575, 0.143, 0.11], ["O", 0.5861, 0.2889, 0.3149], ["O", 0.2541, 0.6174, 0.9535], ["O", 0.1548, 0.2005, 0.8626], ["O", 0.7813, 0.9139, 0.3509], ["Be", 0.3267, 0.3139, 0.5846], ["O", 0.6155, 0.7937, 0.4639], ["O", 0.6274, 0.5449, 0.9589], ["O", 0.4533, 0.3394, 0.5178], ["O", 0.9839, 0.2911, 0.2588], ["O", 0.8413, 0.5579, 0.489], ["O", 0.6571, 0.2171, 0.5617], ["Be", 0.3694, 0.5563, 0.3813], ["Be", 0.253, 0.4762, 0.7344], ["O", 0.3625, 0.8114, 0.2035], ["Be", 0.4389, 0.1312, 0.0764], ["Be", 0.6101, 0.3031, 0.1705], ["P", 0.75, 0.4951, 0.9272], ["Be", 0.8513, 0.3325, 0.781], ["Be", 0.1419, 0.6311, 0.867], ["O", 0.9266, 0.0298, 0.4712], ["O", 0.7863, 0.1797, 0.3629], ["Be", 0.8646, 0.0549, 0.3413], ["O", 0.3611, 0.8446, 0.97], ["Be", 0.4347, 0.0413, 0.4286], ["O", 0.083, 0.4336, 0.0854], ["O", 0.9277, 0.6835, 0.7107], ["O", 0.4302, 0.4555, 0.3058], ["O", 0.8748, 0.8055, 0.5425], ["O", 0.7449, 0.3763, 0.862], ["O", 0.5825, 0.0431, 0.4018], ["O", 0.9407, 0.0529, 0.2261], ["O", 0.606, 0.8369, 0.235], ["Be", 0.953, 0.368, 0.5741], ["O", 0.2899, 0.7542, 0.5661], ["Be", 0.0478, 0.1425, 0.227], ["Be", 0.8644, 0.9119, 0.4618], ["Be", 0.6355, 0.909, 0.3821], ["O", 0.218, 0.3313, 0.2385], ["Be", 0.2095, 0.4467, 0.1478], ["O", 0.3243, 0.2216, 0.6937], ["Be", 0.5822, 0.338, 0.5707], ["P", 0.0457, 0.779, 0.0326], ["O", 0.0828, 0.1804, 0.0914], ["O", 0.7632, 0.8355, 0.8252], ["O", 0.4668, 0.0029, 0.1134], ["Be", 0.7812, 0.4987, 0.597], ["Be", 0.4457, 0.8566, 0.8629], ["Be", 0.8395, 0.282, 0.2727], ["Be", 0.3087, 0.9007, 0.546]]}, "structure_after_r2scan": {"lattice_angstrom": [[11.074, -0.024, 0.052], [-0.024, 10.811, 0.06], [0.052, 0.06, 11.48]], "sites_fractional": [["O", 0.8185, 0.6818, 0.27], ["Be", 0.339, 0.8127, 0.3458], ["O", 0.3181, 0.1793, 0.0294], ["O", 0.3894, 0.7911, 0.7521], ["O", 0.0676, 0.8549, 0.6523], ["Be", 0.578, 0.4562, 0.2997], ["Be", 0.3466, 0.0966, 0.6444], ["Be", 0.0464, 0.2996, 0.1302], ["Be", 0.3847, 0.5256, 0.1772], ["O", 0.0327, 0.5337, 0.8729], ["O", 0.3398, 0.4327, 0.07], ["P", 0.9823, 0.7589, 0.61], ["O", 0.8404, 0.0924, 0.0162], ["Be", 0.1819, 0.1692, 0.996], ["O", 0.6721, 0.0754, 0.1982], ["O", 0.4333, 0.686, 0.3646], ["O", 0.8061, 0.5936, 0.848], ["O", 0.259, 0.9866, 0.6359], ["Be", 0.749, 0.802, 0.275], ["O", 0.0284, 0.4276, 0.4735], ["Be", 0.9773, 0.4198, 0.3243], ["Be", 0.7788, 0.2153, 0.4973], ["Be", 0.2678, 0.7457, 0.9888], ["Be", 0.1254, 0.9846, 0.6586], ["O", 0.3771, 0.1834, 0.3427], ["O", 0.4383, 0.5959, 0.6477], ["Be", 0.6541, 0.8048, 0.5964], ["O", 0.7642, 0.2772, 0.1528], ["O", 0.8903, 0.4393, 0.686], ["Be", 0.9343, 0.554, 0.7786], ["Be", 0.774, 0.5611, 0.3621], ["Be", 0.7758, 0.4242, 0.1587], ["O", 0.6574, 0.941, 0.6474], ["O", 0.3557, 0.9277, 0.4197], ["O", 0.6456, 0.4577, 0.6179], ["Be", 0.1749, 0.4205, 0.495], ["O", 0.6323, 0.5607, 0.3764], ["O", 0.0472, 0.0983, 0.6711], ["Be", 0.583, 0.0944, 0.5421], ["O", 0.9183, 0.2209, 0.8232], ["O", 0.731, 0.0743, 0.8096], ["P", 0.3403, 0.6896, 0.6786], ["O", 0.8341, 0.4375, 0.2897], ["Be", 0.9986, 0.5122, 0.0064], ["Be", 0.2957, 0.4834, 0.9492], ["O", 0.2463, 0.5786, 0.2031], ["Be", 0.3855, 0.2993, 0.0649], ["O", 0.4811, 0.6269, 0.1383], ["O", 0.512, 0.2515, 0.0908], ["Be", 0.1965, 0.6856, 0.4738], ["Be", 0.0433, 0.1699, 0.7876], ["O", 0.635, 0.4551, 0.1691], ["O", 0.0842, 0.7662, 0.9061], ["O", 0.0552, 0.6725, 0.525], ["O", 0.9806, 0.9017, 0.0534], ["O", 0.2, 0.7469, 0.3434], ["Be", 0.5893, 0.9677, 0.1781], ["O", 0.985, 0.6673, 0.0872], ["Be", 0.5799, 0.5506, 0.0879], ["O", 0.2289, 0.6211, 0.7333], ["Be", 0.9662, 0.1207, 0.5648], ["O", 0.1622, 0.1159, 0.3108], ["Be", 0.2402, 0.7351, 0.2062], ["O", 0.2183, 0.2854, 0.4521], ["Be", 0.8303, 0.1288, 0.8886], ["Be", 0.4854, 0.7349, 0.2271], ["P", 0.2424, 0.2266, 0.3332], ["Be", 0.9493, 0.042, 0.0901], ["O", 0.283, 0.4021, 0.8426], ["O", 0.5551, 0.934, 0.846], ["Be", 0.7699, 0.7127, 0.768], ["O", 0.8967, 0.2444, 0.5593], ["O", 0.2364, 0.5454, 0.431], ["O", 0.2272, 0.4127, 0.62], ["Be", 0.6502, 0.1484, 0.3203], ["Be", 0.5649, 0.6769, 0.4134], ["O", 0.6683, 0.6873, 0.6755], ["O", 0.4494, 0.079, 0.5611], ["Be", 0.3928, 0.8917, 0.0918], ["Be", 0.2629, 0.2621, 0.807], ["O", 0.1745, 0.7901, 0.0948], ["Be", 0.5811, 0.5773, 0.6532], ["O", 0.0249, 0.5687, 0.3093], ["Be", 0.459, 0.3097, 0.3776], ["O", 0.8381, 0.4831, 0.0351], ["Be", 0.9776, 0.5655, 0.4576], ["P", 0.6772, 0.9491, 0.7831], ["Be", 0.1669, 0.5952, 0.316], ["Be", 0.9399, 0.6427, 0.2219], ["Be", 0.7618, 0.1394, 0.1153], ["O", 0.5867, 0.2896, 0.3144], ["O", 0.2518, 0.6152, 0.9491], ["O", 0.1572, 0.1853, 0.8638], ["O", 0.782, 0.914, 0.3571], ["Be", 0.3336, 0.3168, 0.5916], ["O", 0.6113, 0.7945, 0.4721], ["O", 0.6257, 0.5428, 0.9625], ["O", 0.4523, 0.3429, 0.5146], ["O", 0.9886, 0.2882, 0.2568], ["O", 0.8393, 0.5554, 0.4873], ["O", 0.6561, 0.2159, 0.5585], ["Be", 0.3705, 0.5532, 0.3796], ["Be", 0.2442, 0.4726, 0.733], ["O", 0.3634, 0.8151, 0.2043], ["Be", 0.444, 0.1274, 0.0719], ["Be", 0.611, 0.3014, 0.1731], ["P", 0.7491, 0.4945, 0.9286], ["Be", 0.8498, 0.3318, 0.7789], ["Be", 0.1388, 0.6329, 0.8671], ["O", 0.9344, 0.0306, 0.4671], ["O", 0.7874, 0.1812, 0.365], ["Be", 0.8649, 0.0537, 0.3412], ["O", 0.3657, 0.8418, 0.9708], ["Be", 0.4319, 0.05, 0.4269], ["O", 0.0825, 0.4272, 0.0819], ["O", 0.9287, 0.6815, 0.709], ["O", 0.43, 0.4531, 0.3023], ["O", 0.8715, 0.8067, 0.5474], ["O", 0.7455, 0.3732, 0.8641], ["O", 0.5827, 0.0433, 0.4035], ["O", 0.9363, 0.0543, 0.2262], ["O", 0.6074, 0.8344, 0.243], ["Be", 0.9504, 0.3708, 0.5741], ["O", 0.2899, 0.752, 0.5647], ["Be", 0.0478, 0.139, 0.2349], ["Be", 0.8677, 0.9112, 0.4622], ["Be", 0.6349, 0.9082, 0.3869], ["O", 0.2262, 0.3247, 0.2365], ["Be", 0.2078, 0.443, 0.1467], ["O", 0.3314, 0.2218, 0.698], ["Be", 0.581, 0.3385, 0.5686], ["P", 0.0481, 0.7856, 0.0332], ["O", 0.0749, 0.1647, 0.0884], ["O", 0.7634, 0.8446, 0.8185], ["O", 0.4781, 0.9976, 0.1065], ["Be", 0.7786, 0.5014, 0.5971], ["Be", 0.4404, 0.858, 0.8594], ["Be", 0.8406, 0.2814, 0.2732], ["Be", 0.3117, 0.9027, 0.5432]]}, "run_times": ["r²SCAN and HSE06 on the channel's crystal in our DFT code (8 atoms): 8 s on 16 vCPUs (Intel Xeon).", "melt, quench and vibrations of the glass with PET-MAD, 6 runs (139 atoms): 3,218 to 3,987 s each on 4 vCPUs (AMD EPYC).", "r²SCAN relaxation of the glass in our DFT code, 6 runs (139 atoms): 128 to 317 s each on 16 vCPUs (Intel Xeon).", "levels of the glass in our DFT code, once with HSE06 and twice with dielectric-dependent PBE0, 6 runs (139 atoms): 158 to 400 s each on 16 vCPUs (AMD EPYC, Intel Xeon).", "melt and quench of the insulator on the channel with PET-MAD, 10 runs (313 atoms): 1,181 to 5,265 s each on 16 vCPUs (AMD EPYC, Intel Xeon).", "r²SCAN relaxation of the stack in our DFT code, 10 runs (409 atoms): 209 to 501 s each on 16 vCPUs (Intel Xeon)."]}